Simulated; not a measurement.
{"formula": "NbCoNi6", "space_group": "C2/m", "property": "relaxed structure and formation energy", "method": {"name": "r²SCAN", "program": "dft", "known_error": "On magnetic metals in our tests, it missed measured formation enthalpies by 0.08 eV per atom and volumes by 2% on average. Its competing phases and elements may have used any of our builds. Put on one zero, their energies agreed within 0.13 meV per atom in nine of ten, but about one magnetic run in fifty ended in another state."}, "notes": ["A learned potential took the relaxation's first steps, and DFT finished it. No distortion of lower symmetry was looked for, except any that an order of spins or orbitals brings, so the crystal may be unstable against one.", "The hull is built from a list of measured and predicted phases of these elements, in the same method. Most of those were relaxed by a learned potential and then loosely by DFT, which in a few left the potential's cell as it was.", "In our tests the cohesive energies of 22 transition metals missed by 0.4 eV per atom on average, and a compound carries its elements' errors in proportion.", "The states at the Fermi level are averaged over about 0.1 eV.", "A label such as Ni1 counts that element's sites, in the structure's order.", "The formation energy is relative to bcc Nb, ferromagnetic fcc Co (lower in r²SCAN than its usual form) and ferromagnetic fcc Ni.", "Our list of phases has no other structure of this formula, so none was compared.", "r²SCAN puts the magnetic metals Cr, Fe and Co too low in energy beside many of their compounds, so one that has been made can seem unstable, most of all where that element is among its competing phases. In our tests, the formation energies of CoSb, Co₂P, Zr₂Co, HfCo₂, FeGe, FeSi and Cr₃Si lay about 0.1 to 0.2 eV per atom above measured ones, but those of Pt's alloys with Cr or Fe (CrPt₃, FePt, FePt₃ and Fe₃Pt) lay about as far below.", "r²SCAN can give a metal moments that are too large, or that the real one lacks, and can choose the wrong order."], "caution": "Some of these results are doubtful; see the notes after them.", "structure": {"cell": {"a": 7.956, "b": 3.563, "c": 7.166, "beta": 116.46}, "sites": [["Nb", "2a", 0, 0, 0], ["Co", "2c", 0, 0, 0.5], ["Ni", "4i", 0.2459, 0, 0.8631], ["Ni", "4i", 0.2535, 0, 0.3843], ["Ni", "4i", 0.4978, 0, 0.2537]], "relaxed_in": "r²SCAN", "before_relaxation": {"source": "a calculated one from the Alexandria database", "space_group": "C2/m", "cell": {"a": 8.104, "b": 3.583, "c": 7.192, "beta": 116.2}, "sites": [["Nb", "2a", 0, 0, 0], ["Co", "2c", 0, 0, 0.5], ["Ni", "4i", 0.2464, 0, 0.8642], ["Ni", "4i", 0.2522, 0, 0.3831], ["Ni", "4i", 0.4978, 0, 0.2577]]}}, "values": {"formation_energy_eV_per_atom": -0.088, "energy_above_hull_meV_per_atom": 59, "cohesive_energy_eV_per_atom": 4.97, "band_gap_eV": 0.0, "states_at_fermi_level_per_eV_per_atom": 0.8, "unenhanced_sommerfeld_coefficient_mJ_per_K2_per_mol_of_atoms": 1.89, "density_g_per_cm3": 9.2, "volume_Å3_per_atom": 11.37, "magnetic_order": "ferromagnetic", "kind_of_order_is_decided_in_this_method": false, "net_moment_μB_per_formula_unit": 3.89, "dimensions_of_bonding": 3, "is_polar": false, "nearest_neighbours_Å": {"Ni–Ni": 2.45, "Co–Ni": 2.46, "Nb–Ni": 2.54}, "neighbours": {"Nb": "12 Ni (4 at 2.54, 6 at 2.55 and 2 at 2.59 Å) [cuboctahedron]", "Co": "12 Ni (2 at 2.46 and 10 at 2.50 Å) [cuboctahedron]", "Ni1": "1 Co at 2.46 Å, 8 Ni at 2.49 to 2.63 Å and 3 Nb (2 at 2.54 and 1 at 2.55 Å) [cuboctahedron]", "Ni2": "8 Ni at 2.45 to 2.55 Å, 3 Co at 2.50 Å and 1 Nb at 2.59 Å [cuboctahedron]", "Ni3": "8 Ni at 2.46 to 2.62 Å, 2 Co at 2.50 Å and 2 Nb at 2.55 Å [cuboctahedron]"}, "shortest_distances_of_other_pairs_Å": {"Nb–Nb": 3.56, "Co–Co": 3.56, "Nb–Co": 3.58}, "lowest_mixture_of_other_formulas": [{"formula": "NbNi3", "space_group": "Pmmn", "share_of_atoms": 0.5, "formation_energy_eV_per_atom": -0.281, "structure_is_from": "the Materials Project"}, {"formula": "CoNi8", "space_group": "I4/mmm", "share_of_atoms": 0.321, "formation_energy_eV_per_atom": -0.007, "structure_is_from": "Alexandria"}, {"formula": "CoNi", "space_group": "Pmma", "share_of_atoms": 0.179, "formation_energy_eV_per_atom": -0.024, "structure_is_from": "our own calculations"}], "energy_above_that_mixture_meV_per_atom": 59}, "notes_on_the_results": {"notes": ["The magnetic order is undecided, since the lowest states are too close to rank with confidence."]}, "run_times": {"relaxation_and_ground_state": ["The learned potential PET-OMat, first guess at the structure, which DFT may not use (8 atoms): 13 s on 4 vCPUs (AMD EPYC).", "r²SCAN single point, 2 runs (8 atoms): 14 s (120 k-points, spin-polarised) and 14 s (480 k-points, light settings) on 4 vCPUs (AMD EPYC).", "r²SCAN single point, 14 runs (spin-polarised): from 10 s (8 atoms, 480 k-points, light settings) to 3.5 min (32 atoms, 200 k-points, light settings) on 16 vCPUs (AMD EPYC), summing to 10 min.", "r²SCAN relaxation, 2 runs (spin-polarised): 23 s (8 atoms, 480 k-points, 6 steps) and 94 s (16 atoms, 588 k-points, 5 steps) on 16 vCPUs (AMD EPYC).", "r²SCAN single point with band energies, 2 runs (8 atoms, 1,176 k-points, bands at 318 k-points, spin-polarised): 35 to 41 s each on 16 vCPUs (AMD EPYC).", "Together these used 3.7 vCPU-hours."]}}